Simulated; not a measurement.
{"formula": "NiNb3(PO4)6", "space_group": "P1", "property": "surface energy and band edges", "of": {"face": "(0 1 1)", "terminations": ["O, with P at 0.19 Å and O at 0.30 Å beneath it as cut", "Ni, with O at 0.12 Å beneath it as cut"]}, "method": {"name": "r²SCAN+U (U = 2.4 eV on Ni) on a slab", "program": "dft"}, "notes": ["The cut breaks 4.5 Ni–O (1.90 to 2.04 Å), 3.0 P–O (1.54 to 1.55 Å) and 1.5 Nb–O (1.97 Å) bonds per nm², for the two new faces together.", "The slab's two sides differ, so its energy and stress are their means, and any pair of numbers is in the order of the terminations.", "The slab is bare and stoichiometric. A learned potential (PET-OMat) chose its cut and starting positions, from which r²SCAN+U relaxed it, with its middle held.", "The remaining notes are on the crystal's structure and ground state.", "In our tests on oxides, the gap in r²SCAN with a U missed measured ones by 0.5 eV on average, and was about as often too wide as too narrow.", "r²SCAN+U can choose the wrong magnetic order, or give one to a crystal that really has none.", "With a U, an order of the d orbitals can distort a crystal far more than it really does."], "caution": "Some of these results are doubtful; see the notes after them.", "values": {"mean_surface_energy_J_per_m2": null, "ionisation_energy_eV": null, "electron_affinity_eV": null}, "structure": {"cell": {"a": 8.495, "b": 8.541, "c": 8.846, "alpha": 61.44, "beta": 89.73, "gamma": 60.43}, "sites": [["Ni", "1a", 0, 0, 0], ["Nb", "1a", 0.2113, 0.5693, 0.645], ["Nb", "1a", 0.4933, 0.0089, 0.4874], ["Nb", "1a", 0.7068, 0.5782, 0.1316], ["P", "1a", 0.1033, 0.0702, 0.2999], ["P", "1a", 0.3087, 0.07, 0.8205], ["P", "1a", 0.373, 0.5144, 0.3063], ["P", "1a", 0.6125, 0.5014, 0.8136], ["P", "1a", 0.8243, 0.8029, 0.3036], ["P", "1a", 0.8824, 0.8064, 0.8145], ["O", "1a", 0.0707, 0.669, 0.7883], ["O", "1a", 0.1199, 0.0479, 0.1401], ["O", "1a", 0.1361, 0.8725, 0.4735], ["O", "1a", 0.1486, 0.0383, 0.8392], ["O", "1a", 0.1965, 0.682, 0.1516], ["O", "1a", 0.2575, 0.2845, 0.7946], ["O", "1a", 0.2603, 0.1006, 0.337], ["O", "1a", 0.3512, 0.4968, 0.4858], ["O", "1a", 0.3524, 0.0823, 0.6469], ["O", "1a", 0.4413, 0.2932, 0.3397], ["O", "1a", 0.4446, 0.4808, 0.7864], ["O", "1a", 0.4932, 0.8901, 0.9791], ["O", "1a", 0.5435, 0.5367, 0.2787], ["O", "1a", 0.5571, 0.7171, 0.6418], ["O", "1a", 0.5988, 0.5355, 0.9715], ["O", "1a", 0.6358, 0.9267, 0.3354], ["O", "1a", 0.7238, 0.9265, 0.6409], ["O", "1a", 0.7997, 0.323, 0.8406], ["O", "1a", 0.8134, 0.6493, 0.2657], ["O", "1a", 0.8418, 0.9718, 0.1501], ["O", "1a", 0.8549, 0.6417, 0.9682], ["O", "1a", 0.8743, 0.9679, 0.8453], ["O", "1a", 0.913, 0.2703, 0.2651], ["O", "1a", 0.9825, 0.659, 0.4823]], "relaxed_in": "r²SCAN+U (U = 2.4 eV on Ni)", "starting_structure": "a calculated one from the Materials Project", "slab": {"atoms": 102, "thickness_A": 21.0, "surface_cell": {"a": 8.49, "b": 8.89, "gamma": 62.0}}}, "ground_state": {"method": "r²SCAN+U", "program": "dft", "energy_above_hull_meV_per_atom": 12, "magnetic_order": "ferromagnetic", "kind_of_order_is_decided_in_this_method": false}, "notes_on_the_results": {"notes": ["The slab, or the cell that it's set against, may not have kept the crystal's state of spins and orbitals, since the slab has under a quarter of that cell's gap. So its figures are unreliable, and none is given as a value.", "In the slab's middle, the orbitals that have a U started from the crystal's own filling. Near its faces they went on from a thinner slab's, which had started from that too. The free atoms were slightly shaken. Some or all of the outer Ni ions ended in another filling than the crystal's. The outer ions' other fillings weren't searched, and one may lie lower.", "The remaining notes are on the crystal's structure and ground state.", "The crystal's relaxation began in space group R3 with 34 atoms in the primitive cell, and didn't keep that symmetry.", "The magnetic order is undecided, since the lowest states are too close to rank with confidence. The spins lie 8.5 Å or more apart and hardly couple, so they would be paramagnetic at all but the lowest temperatures."], "on_the_method": {"known_error": "None applies, since it gives no value."}}, "run_times": {"this_property": ["The learned potential PET-OMat, first guess at the structure, which DFT may not use (34 atoms): 32 s on 4 vCPUs (AMD EPYC).", "The learned potential PET-OMat, screening and relaxations of candidate slabs, 6 runs: from 2.2 min (at most 96 atoms, 1 face) to 17 min (at most 200 atoms, 8 faces) on 16 vCPUs, summing to 38 min.", "r²SCAN+U single point, 25 runs (spin-polarised): from 82 s (68 atoms, 9 k-points, cell with vacuum) to 44 min (102 atoms, 49 k-points, cell with vacuum) on 16 vCPUs, summing to 5.4 h.", "r²SCAN+U relaxation in a fixed cell, 15 runs (spin-polarised): from 2.6 min (68 atoms, 25 k-points, cell with vacuum, 5 steps) to 37 min (102 atoms, 25 k-points, cell with vacuum, 12 steps) on 16 vCPUs, summing to 3.3 h.", "r²SCAN+U single point with band energies, 5 runs (spin-polarised): from 44 s (34 atoms, 3×3×3 k-mesh, bands at 1 k-point) to 30 min (102 atoms, 49 k-points, bands at 20 k-points, cell with vacuum) on 16 vCPUs (Intel Xeon), summing to 84 min.", "HSE06 single point with band energies (34 atoms, 3×3×3 k-mesh, bands at 7 k-points, spin-polarised): 5.3 min on 32 vCPUs (Intel Xeon).", "HSE06 single point, unfinished, 2 runs (68 atoms, 9 k-points, spin-polarised, cell with vacuum): 7.7 to 13 h each on 16 vCPUs (Intel Xeon).", "HSE06 single point (68 atoms, 9 k-points, spin-polarised, cell with vacuum): 4.4 h on 32 vCPUs (Intel Xeon).", "Together these used 640 vCPU-hours.", "These runs were for 4 cuts of its faces together."]}}